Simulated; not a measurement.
{"formula": "Mo3(PO4)4", "space_group": "P2_1/c", "property": "effective masses", "method": {"name": "r²SCAN+U without spin–orbit coupling or phonons, as the bare bands' conductivity masses, averaged over each edge's carriers at 300 K", "program": "The DFT code and BoltzTraP2 26.3.1"}, "notes": ["A carrier's mass is the harmonic mean over directions.", "The distance to the next band is the least at one k-point, among the states within 0.1 eV of the edge.", "A density-of-states mass is that of one band with both spins which would hold as many carriers.", "The moments are held in their order, which a real crystal may have lost at 300 K. Another order, even of nearly the same energy, can halve or double a heavy mass.", "Values are capped at 50 mₑ. A heavier mass is only rough, and the interpolation's noise can make it far too light.", "These masses can depend strongly on the U, and with the same U two codes differed by a quarter in one of our tests. Real carriers in such a crystal may hop as small polarons, which are left out.", "Coordinates of k are in the reciprocal axes of the conventional cell.", "The remaining notes are on the crystal's structure and ground state.", "The gap in r²SCAN+U may be too narrow, but a U on Mo or W can also open a gap in a crystal that is really a metal.", "r²SCAN+U can choose the wrong magnetic order, or give one to a crystal that really has none."], "caution": "Some of these results are doubtful; see the notes after them.", "values": {"electron_mass_mₑ": 36, "electron_masses_by_direction_mₑ": {"at 6° from a": 17, "along b": "over 50", "at 6° from the normal to the ab plane": "over 50"}, "electron_density_of_states_mass_mₑ": 13, "effective_density_of_conduction_states_at_300_K_per_cm3": 1.2e+21, "conduction_bottom_at": "near k = (0.3, 0, −0.5)", "distance_to_the_next_conduction_band_of_its_spin_eV": 0.0, "distance_to_the_conduction_bottom_of_the_other_spin_eV": 1.13, "hole_mass_mₑ": 7.2, "hole_masses_by_direction_mₑ": {"at 12° from [10−1]": 5.0, "along b": 6.3, "at 23° from [101]": 17}, "hole_density_of_states_mass_mₑ": 3.3, "effective_density_of_valence_states_at_300_K_per_cm3": 1.5e+20, "valence_top_at": "zone-boundary point k = (0.5, 0, 0)", "distance_to_the_next_valence_band_of_its_spin_eV": 0.0, "distance_to_the_valence_top_of_the_other_spin_eV": 1.65}, "structure": {"cell": {"a": 8.603, "b": 5.097, "c": 15.588, "beta": 117.56}, "sites": [["Mo", "2a", 0, 0, 0], ["Mo", "4e", 0.3117, 0.0509, 0.2977], ["P", "4e", 0.0367, 0.507, 0.1498], ["P", "4e", 0.4311, 0.0241, 0.1173], ["O", "4e", 0.0121, 0.6646, 0.9395], ["O", "4e", 0.0759, 0.7063, 0.633], ["O", "4e", 0.122, -0.0011, 0.3297], ["O", "4e", 0.1987, 0.0986, 0.7353], ["O", "4e", 0.2501, 0.0656, 0.0312], ["O", "4e", 0.4156, 0.0053, 0.2116], ["O", "4e", 0.4431, 0.7336, 0.3787], ["O", "4e", 0.5004, 0.75, 0.6043]], "relaxed_in": "r²SCAN+U (U = 2.7 eV on Mo)", "starting_structure": "a calculated one from the Alexandria database"}, "ground_state": {"method": "r²SCAN+U", "program": "dft", "energy_above_hull_meV_per_atom": 52, "magnetic_order": "ferromagnetic"}, "notes_on_the_results": {"notes": ["Electrons, whose edge lies at a point near k = (0.3, 0, −0.5): 17.2 mₑ at 6° from a, 70 along b and 82 at 6° from the normal to the ab plane, with a harmonic mean of 35.5. Their density-of-states mass, that of one band with both spins which would hold as many carriers as all their valleys do, is 13.3 mₑ. At the edge's own wavevector, the next band of its spin lies 0.05 eV higher. Among the states within 0.1 eV of the edge, that vertical distance falls to zero. The other spin's edge lies about 1.13 eV higher.", "A check of the slopes at some points suggests that the interpolation makes the holes about 10% too heavy.", "The remaining notes are on the crystal's structure and ground state.", "Learned potentials relaxed some other structures of this formula and put them higher, and DFT didn't calculate them, so one may still be lower."], "on_the_method": {"known_error": "We have no test on magnets or on bands as narrow as its electrons' and holes', whose masses depend strongly on the functional and the U, and whose real carriers often hop as small polarons."}}, "run_times": {"this_property": ["r²SCAN+U single point with band energies, 8 runs (46 atoms, 80 k-points, spin-polarised): from 37 s (bands at 26 k-points) to 3.8 min (bands at 160 k-points) on 16 vCPUs, summing to 15 min.", "BoltzTraP2, band interpolation and Boltzmann transport (46 atoms, 12 bands, 223 irreducible k-points): 4 s on 4 vCPUs (AMD EPYC).", "Together these used 3.9 vCPU-hours."]}}